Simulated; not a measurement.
{"material": "TaSi₂ on InAlAs₂(110)", "family": "semiconductors under one contact", "design": {"semiconductor": "InAlAs2", "face": "(110)", "contact": "TaSi2"}, "name": "TaSi₂ on InAlAs₂(110)", "semiconductor": "InAlAs2", "semiconductor_face": "(110)", "contact": "TaSi2", "contact_structure": "CrSi₂ type", "contact_space_group": "P6_222", "spin": "none, so any magnetic order is left out", "terminating_element": null, "segregated_element": null, "method": "Periodic cells of alternating semiconductor and contact, each with two interfaces and its own orientation of the contact, which takes the strain. The learned potential PET-MAD chose each cell's endings and arrangement. Our DFT code then relaxed all but the semiconductor's middle in r²SCAN (PAW, 480 eV). A barrier joins r²SCAN's Fermi level to the bulk's HSE06 band edges through the electrostatic potential in that middle, with spin–orbit coupling in the valence edge. It and the interface energy are means of the cell's two interfaces. The interface energy is against the bulk semiconductor and the strained contact, whose strain energy is the learned potential's, at the chemical potentials given, which are in the middle of any range that is left free, and against the pure element for any added atoms. That with no reservoir has each cell at the potentials that favour it least, of those that the two crystals allow with the difference between the two mixed elements held as given. A relaxation has settled once its forces are under 0.12 eV/Å and the next step promises under 0.03 eV, or once they are under 0.35 eV/Å and two steps have gained under 0.03 eV.", "check_against_measurements": {"summary": "The calculated electron barriers were compared with 84 published values, for cleanly laid metals and a few silicides on 16 semiconductors, and their difference between two semiconductors under one contact was 0.42 eV off (root mean square), or 0.38 eV without two partly finished cases. Diamond, SiC, GaN and ZnO were then set aside, as their barriers had been 0.6 to 1.2 eV off in separate checks of changing the contact, and on the other eleven it was 0.30 eV off, against 0.58 eV for predicting none, with barriers that were 0.16 eV too low on average, and nearly 0.4 eV on ZnS, ZnTe and CdTe. The difference between two contacts on one III–V crystal was worse than predicting none, and so was that between two nitrides or other such compounds on Si or Ge. On Ge, counting a later comparison, six of the seven contacts that were calculated under 0.35 eV measure 0.49 to 0.60. The ordered alloys, InAs, GaSb, AlSb, AlP, BP, BAs, BeTe, CdSe, the polar faces of CdS, compound contacts on any of these but Si and Ge, hole barriers, interface energies and the effect of changing the face are unchecked.", "properties": {"electron barrier": {"bar": "missed, with an error in a change of 0.42 eV, against a bar of 0.40 and 1.50 for predicting no change, once two partly finished cases are counted", "least_change_taken_as_resolved": "0.45 eV"}}, "failed": {"a barrier's change between two contacts on one III–V crystal": "an error in a change of 0.22 eV, against a bar of 0.40 and 0.17 for predicting no change", "a barrier's change between two nitrides or other such compounds on Si or Ge": "an error in a change of 0.36 eV, against a bar of 0.40 and 0.26 for predicting no change"}}, "notes": ["arsenic's chemical potential is against its layers as r²SCAN relaxed them, which lie much further apart than in grey arsenic", "every interface is clean and at 0 K; the search lets the outer 3 to 4 Å of each crystal mix, which for a reactive metal can take up most or all of the contact, as that may be only 11 Å thick", "the search is short and can miss the lowest arrangement, and the barriers have no image lowering or band bending", "the k-mesh is shifted to leave out the zone's centre, so states at a band's very edge aren't sampled; a negative barrier means that the Fermi level lies in the band, and its size is rough", "VASP supplied the band edges' small steps from the k-mesh to the true extrema, and the spin–orbit shift", "the two mixed elements' chemical potentials differ as the energies of formation of InAs and AlAs do, or as nearly as the contact allows", "InAlAs₂ is an ordered crystal, which stands for the alloy with equal parts"], "electron_barrier_eV": 0.44, "hole_barrier_eV": 0.92, "hse06_band_gap_eV": 1.36, "interface_energy_J_per_m2": 1.69, "interface_energy_with_no_reservoir_J_per_m2": 1.82, "values_are": "means over the cells", "cells_without_a_result": 0, "barrier_standard_error_eV": 0.1, "barrier_standard_error_is": "from the 0.14 eV by which such a contact's cells usually scatter", "chemical_potentials_against_the_elements_eV": {"In": -0.37, "Al": -0.85, "As": -0.37, "Ta": -0.69, "Si": -0.35}, "cells": [{"contact_face": "(10-10)", "contact_strains_percent": [3.6, 0.7], "area_angstrom2": 98.1, "formula": "Al24As53In27Si59Ta33", "electron_barrier_eV": 0.52, "hole_barrier_eV": 0.84, "interface_energy_J_per_m2": 1.43, "k_mesh": [4, 2, 1], "largest_force_eV_per_angstrom": 0.039, "relaxation_settled": true, "thickest_mixed_layer_angstrom": 0.5, "contact_atoms": 92, "contact_atoms_over_3.6_angstrom_from_the_semiconductors": 58, "structure_from_the_learned_potential": {"lattice_angstrom": [[8.311, 0.0, 0.0], [0.0, 11.803, 0.0], [-2.741, 3.879, 41.484]], "species": ["Ta", "Ta", "Ta", "Si", "Si", "Si", "Si", "Si", "Si", "Si", "Si", "Si", "Ta", "Ta", "Ta", "Ta", "Ta", "Ta", "Si", "As", "Si", "As", "As", "In", "In", "As", "In", "As", "In", "Al", "Al", "As", "Al", "As", "As", "Al", "As", "As", "As", "As", "In", "In", "As", "In", "In", "Al", "Al", "Al", "Al", "As", "As", "As", "As", "As", "As", "As", "As", "In", "In", "In", "In", "Al", "As", "Al", "As", "Al", "As", "Al", "As", "As", "As", "As", "As", "In", "In", "In", "In", "Al", "As", "Al", "As", "Al", "As", "Al", "As", "As", "As", "As", "As", "In", "In", "In", "In", "Al", "As", "Al", "As", "Al", "As", "Al", "As", "As", "As", "As", "In", "As", "In", "In", "In", "Al", "Al", "As", "As", "Al", "As", "Al", "As", "As", "As", "In", "Si", "In", "In", "As", "As", "Si", "Si", "Ta", "Ta", "Ta", "Ta", "Ta", "Ta", "Si", "Si", "Si", "Si", "Si", "Si", "Si", "Si", "Si", "Ta", "Ta", "Ta", "Si", "Si", "Si", "Si", "Si", "Si", "Si", "Si", "Si", "Ta", "Ta", "Ta", "Ta", "Ta", "Ta", "Si", "Si", "Si", "Si", "Si", "Si", "Si", "Si", "Si", "Ta", "Ta", "Ta", "Si", "Si", "Si", "Si", "Si", "Si", "Si", "Si", "Si", "Ta", "Ta", "Ta", "Ta", "Ta", "Ta", "Si", "Si", "Si", "Si", "Si", "Si", "Si", "Si", "Si"], "cartesian_positions_angstrom": [[7.465, 9.709, -17.806], [4.74, 1.83, -17.794], [1.953, 5.769, -17.76], [3.618, 11.276, -17.207], [0.276, 0.247, -17.203], [6.366, 7.341, -17.091], [3.061, 8.165, -17.105], [0.851, 3.398, -17.05], [5.818, 4.152, -16.948], [6.142, 11.66, -16.542], [3.318, 3.705, -16.473], [0.546, 7.858, -16.4], [7.8, 5.46, -15.77], [2.182, 1.322, -15.794], [4.939, 9.421, -15.783], [1.724, 10.194, -15.766], [4.374, 6.086, -15.744], [7.309, 2.108, -15.74], [4.767, 1.484, -15.153], [1.864, 5.994, -15.114], [7.48, 9.823, -15.092], [0.171, 0.163, -14.16], [3.81, 11.221, -14.079], [6.335, 7.466, -14.0], [2.853, 8.275, -13.863], [8.112, 4.258, -13.458], [2.173, 3.016, -13.501], [4.194, 4.765, -13.383], [5.933, 2.887, -13.155], [0.043, 0.218, -11.549], [4.002, 11.803, -11.49], [2.088, 7.191, -11.5], [8.306, 5.763, -11.405], [6.31, 7.193, -11.378], [2.101, 1.514, -11.334], [4.196, 5.919, -11.246], [6.127, 1.214, -11.244], [0.042, 10.519, -9.507], [4.102, 10.404, -9.442], [0.019, 4.522, -9.285], [2.028, 8.813, -9.425], [6.277, 8.939, -9.417], [4.187, 4.545, -9.23], [6.239, 2.93, -9.242], [2.11, 2.975, -9.196], [4.155, 11.749, -7.309], [0.01, 11.762, -7.313], [8.296, 5.928, -7.251], [4.168, 5.955, -7.23], [6.243, 7.312, -7.317], [2.064, 7.268, -7.296], [6.238, 1.286, -7.23], [2.088, 1.292, -7.225], [8.311, 10.455, -5.194], [8.311, 4.554, -5.194], [4.156, 10.455, -5.194], [4.156, 4.554, -5.194], [6.233, 8.852, -5.194], [6.233, 2.951, -5.194], [2.078, 8.852, -5.194], [2.078, 2.951, -5.194], [8.311, 0.0, -3.117], [6.233, 7.249, -3.117], [8.311, 5.901, -3.117], [6.233, 1.348, -3.117], [4.156, 0.0, -3.117], [2.078, 7.249, -3.117], [4.156, 5.901, -3.117], [2.078, 1.348, -3.117], [8.311, 10.455, -1.039], [8.311, 4.554, -1.039], [4.156, 10.455, -1.039], [4.156, 4.554, -1.039], [6.233, 8.852, -1.039], [6.233, 2.951, -1.039], [2.078, 8.852, -1.039], [2.078, 2.951, -1.039], [8.311, 0.0, 1.039], [6.233, 7.249, 1.039], [8.311, 5.901, 1.039], [6.233, 1.348, 1.039], [4.156, 0.0, 1.039], [2.078, 7.249, 1.039], [4.156, 5.901, 1.039], [2.078, 1.348, 1.039], [8.311, 10.455, 3.117], [8.311, 4.554, 3.117], [4.156, 10.455, 3.117], [4.156, 4.554, 3.117], [6.233, 8.852, 3.117], [6.233, 2.951, 3.117], [2.078, 8.852, 3.117], [2.078, 2.951, 3.117], [8.311, 0.0, 5.194], [6.233, 7.249, 5.194], [8.311, 5.901, 5.194], [6.233, 1.348, 5.194], [4.156, 0.0, 5.194], [2.078, 7.249, 5.194], [4.156, 5.901, 5.194], [2.078, 1.348, 5.194], [0.029, 10.406, 7.168], [4.163, 10.423, 7.213], [8.256, 4.542, 7.334], [6.246, 8.891, 7.194], [4.18, 4.624, 7.396], [2.088, 8.833, 7.241], [2.096, 2.994, 7.308], [6.194, 2.927, 7.318], [0.005, 11.693, 9.215], [4.167, 11.627, 9.337], [2.122, 1.201, 9.265], [1.949, 7.17, 9.257], [8.135, 5.938, 9.391], [6.255, 1.239, 9.36], [4.172, 6.129, 9.434], [6.226, 7.538, 9.409], [8.102, 10.463, 11.36], [4.199, 10.102, 11.379], [1.67, 8.643, 11.365], [6.258, 8.842, 11.475], [7.166, 1.991, 11.763], [2.182, 1.688, 11.827], [7.801, 5.294, 11.875], [4.409, 5.786, 11.939], [2.072, 5.614, 12.891], [4.696, 1.886, 12.939], [6.302, 7.164, 13.494], [5.885, 4.127, 13.535], [3.59, 11.406, 13.552], [0.402, 11.912, 13.575], [0.76, 3.503, 13.594], [3.238, 7.882, 13.564], [6.161, 11.639, 14.165], [0.556, 7.714, 14.174], [3.333, 3.698, 14.256], [5.04, 9.371, 14.741], [1.779, 9.895, 14.744], [7.326, 2.041, 14.888], [2.15, 1.534, 14.922], [7.703, 5.425, 14.958], [4.542, 5.948, 14.973], [7.55, 9.666, 15.529], [1.973, 5.731, 15.559], [4.738, 1.766, 15.594], [0.85, 3.379, 16.237], [3.647, 11.207, 16.198], [6.402, 7.31, 16.19], [5.862, 4.098, 16.239], [0.332, 11.995, 16.229], [3.104, 8.078, 16.18], [0.604, 7.682, 16.8], [3.354, 3.749, 16.845], [6.135, 11.602, 16.806], [7.758, 5.393, 17.608], [2.222, 1.453, 17.607], [4.992, 9.316, 17.573], [4.508, 6.034, 17.614], [7.27, 2.088, 17.608], [1.738, 9.964, 17.573], [1.977, 5.719, 18.333], [4.744, 1.765, 18.346], [7.516, 9.644, 18.313], [6.336, 7.404, 18.967], [0.784, 3.463, 18.968], [3.558, 11.321, 18.972], [5.937, 4.019, 18.972], [0.398, 11.88, 18.976], [3.172, 7.96, 18.978], [0.598, 7.685, 19.626], [3.359, 3.745, 19.628], [6.133, 11.607, 19.631], [7.784, 5.339, 20.281], [2.236, 1.391, 20.285], [5.011, 9.264, 20.282], [4.49, 6.097, 20.289], [7.253, 2.152, 20.282], [1.716, 10.023, 20.285], [7.52, 9.642, 20.922], [1.982, 5.716, 20.922], [4.748, 1.773, 20.922], [6.381, 7.361, 21.674], [0.834, 3.422, 21.638], [3.601, 11.285, 21.673], [3.128, 7.995, 21.688], [5.888, 4.073, 21.641], [0.34, 11.923, 21.67], [0.597, 7.674, 22.437], [3.361, 3.746, 22.402], [6.124, 11.609, 22.446], [4.947, 9.358, 23.065], [7.722, 5.433, 23.031], [2.169, 1.488, 23.027], [4.56, 6.003, 23.061], [7.307, 2.06, 23.03], [1.789, 9.902, 23.066]]}, "structure_relaxed_in_r2scan": {"lattice_angstrom": [[8.311, 0.0, 0.0], [0.0, 11.803, 0.0], [-2.743, 3.864, 41.52]], "species": ["Ta", "Ta", "Ta", "Si", "Si", "Si", "Si", "Si", "Si", "Si", "Si", "Si", "Ta", "Ta", "Ta", "Ta", "Ta", "Ta", "Si", "As", "Si", "As", "As", "In", "In", "As", "In", "As", "In", "Al", "Al", "As", "Al", "As", "As", "Al", "As", "As", "As", "As", "In", "In", "As", "In", "In", "Al", "Al", "Al", "Al", "As", "As", "As", "As", "As", "As", "As", "As", "In", "In", "In", "In", "Al", "As", "Al", "As", "Al", "As", "Al", "As", "As", "As", "As", "As", "In", "In", "In", "In", "Al", "As", "Al", "As", "Al", "As", "Al", "As", "As", "As", "As", "As", "In", "In", "In", "In", "Al", "As", "Al", "As", "Al", "As", "Al", "As", "As", "As", "As", "In", "As", "In", "In", "In", "Al", "Al", "As", "As", "Al", "As", "Al", "As", "As", "As", "In", "Si", "In", "In", "As", "As", "Si", "Si", "Ta", "Ta", "Ta", "Ta", "Ta", "Ta", "Si", "Si", "Si", "Si", "Si", "Si", "Si", "Si", "Si", "Ta", "Ta", "Ta", "Si", "Si", "Si", "Si", "Si", "Si", "Si", "Si", "Si", "Ta", "Ta", "Ta", "Ta", "Ta", "Ta", "Si", "Si", "Si", "Si", "Si", "Si", "Si", "Si", "Si", "Ta", "Ta", "Ta", "Si", "Si", "Si", "Si", "Si", "Si", "Si", "Si", "Si", "Ta", "Ta", "Ta", "Ta", "Ta", "Ta", "Si", "Si", "Si", "Si", "Si", "Si", "Si", "Si", "Si"], "cartesian_positions_angstrom": [[7.481, 9.721, -17.812], [4.735, 1.864, -17.808], [1.965, 5.789, -17.783], [3.637, 11.292, -17.187], [0.281, 0.251, -17.168], [6.373, 7.36, -17.07], [3.048, 8.173, -17.103], [0.892, 3.413, -17.031], [5.813, 4.179, -16.935], [6.15, 11.663, -16.523], [3.332, 3.743, -16.481], [0.557, 7.862, -16.39], [7.8, 5.467, -15.754], [2.193, 1.326, -15.787], [4.938, 9.396, -15.801], [1.77, 10.195, -15.751], [4.382, 6.148, -15.739], [7.337, 2.153, -15.716], [4.783, 1.515, -15.167], [1.868, 6.016, -15.095], [7.49, 9.813, -15.091], [0.153, 0.155, -14.177], [3.834, 11.251, -14.123], [6.362, 7.48, -13.992], [2.837, 8.296, -13.842], [8.074, 4.234, -13.434], [2.162, 2.999, -13.493], [4.133, 4.779, -13.345], [5.878, 2.896, -13.15], [0.026, 0.204, -11.576], [4.008, 11.813, -11.531], [2.082, 7.195, -11.508], [8.296, 5.763, -11.402], [6.318, 7.214, -11.383], [2.086, 1.486, -11.333], [4.205, 5.944, -11.237], [6.123, 1.218, -11.236], [0.031, 10.527, -9.503], [4.095, 10.402, -9.464], [0.016, 4.511, -9.283], [2.015, 8.814, -9.437], [6.271, 8.943, -9.421], [4.186, 4.54, -9.231], [6.237, 2.929, -9.244], [2.111, 2.971, -9.216], [4.148, 11.747, -7.324], [0.011, 11.771, -7.316], [8.296, 5.927, -7.258], [4.167, 5.952, -7.235], [6.24, 7.315, -7.319], [2.063, 7.272, -7.299], [6.232, 1.288, -7.227], [2.088, 1.302, -7.226], [8.311, 10.455, -5.194], [8.311, 4.554, -5.194], [4.156, 10.455, -5.194], [4.156, 4.554, -5.194], [6.233, 8.852, -5.194], [6.233, 2.951, -5.194], [2.078, 8.852, -5.194], [2.078, 2.951, -5.194], [8.311, 0.0, -3.117], [6.233, 7.249, -3.117], [8.311, 5.901, -3.117], [6.233, 1.348, -3.117], [4.156, 0.0, -3.117], [2.078, 7.249, -3.117], [4.156, 5.901, -3.117], [2.078, 1.348, -3.117], [8.311, 10.455, -1.039], [8.311, 4.554, -1.039], [4.156, 10.455, -1.039], [4.156, 4.554, -1.039], [6.233, 8.852, -1.039], [6.233, 2.951, -1.039], [2.078, 8.852, -1.039], [2.078, 2.951, -1.039], [8.311, 0.0, 1.039], [6.233, 7.249, 1.039], [8.311, 5.901, 1.039], [6.233, 1.348, 1.039], [4.156, 0.0, 1.039], [2.078, 7.249, 1.039], [4.156, 5.901, 1.039], [2.078, 1.348, 1.039], [8.311, 10.455, 3.117], [8.311, 4.554, 3.117], [4.156, 10.455, 3.117], [4.156, 4.554, 3.117], [6.233, 8.852, 3.117], [6.233, 2.951, 3.117], [2.078, 8.852, 3.117], [2.078, 2.951, 3.117], [8.311, 0.0, 5.194], [6.233, 7.249, 5.194], [8.311, 5.901, 5.194], [6.233, 1.348, 5.194], [4.156, 0.0, 5.194], [2.078, 7.249, 5.194], [4.156, 5.901, 5.194], [2.078, 1.348, 5.194], [0.031, 10.399, 7.165], [4.163, 10.413, 7.212], [8.251, 4.533, 7.332], [6.249, 8.888, 7.196], [4.184, 4.622, 7.395], [2.089, 8.831, 7.242], [2.1, 2.994, 7.314], [6.191, 2.916, 7.327], [0.01, 11.688, 9.217], [4.163, 11.62, 9.344], [2.126, 1.201, 9.256], [1.956, 7.15, 9.229], [8.141, 5.926, 9.404], [6.26, 1.234, 9.371], [4.178, 6.124, 9.455], [6.232, 7.531, 9.401], [8.11, 10.459, 11.353], [4.158, 10.077, 11.374], [1.657, 8.615, 11.342], [6.254, 8.853, 11.457], [7.113, 1.998, 11.768], [2.202, 1.685, 11.802], [7.814, 5.372, 11.891], [4.394, 5.755, 11.949], [2.062, 5.609, 12.838], [4.673, 1.921, 12.918], [6.266, 7.172, 13.474], [5.926, 4.138, 13.535], [3.573, 11.428, 13.556], [0.456, 11.964, 13.554], [0.738, 3.494, 13.593], [3.242, 7.886, 13.551], [6.184, 11.638, 14.15], [0.541, 7.747, 14.168], [3.341, 3.688, 14.201], [5.045, 9.386, 14.712], [1.773, 9.903, 14.717], [7.308, 2.047, 14.864], [2.165, 1.562, 14.905], [7.71, 5.46, 14.917], [4.541, 5.931, 14.936], [7.563, 9.679, 15.519], [1.972, 5.742, 15.508], [4.74, 1.766, 15.584], [0.834, 3.402, 16.211], [3.64, 11.205, 16.163], [6.378, 7.34, 16.166], [5.887, 4.093, 16.204], [0.351, 12.008, 16.201], [3.124, 8.085, 16.157], [0.59, 7.683, 16.792], [3.368, 3.755, 16.84], [6.142, 11.616, 16.81], [7.75, 5.399, 17.607], [2.216, 1.467, 17.606], [4.996, 9.32, 17.57], [4.521, 6.041, 17.6], [7.28, 2.105, 17.611], [1.736, 9.974, 17.569], [1.981, 5.729, 18.323], [4.744, 1.773, 18.332], [7.524, 9.657, 18.311], [6.337, 7.404, 18.986], [0.791, 3.474, 18.984], [3.563, 11.325, 18.983], [5.934, 4.026, 18.986], [0.4, 11.898, 18.988], [3.173, 7.971, 18.985], [0.599, 7.69, 19.639], [3.362, 3.75, 19.64], [6.139, 11.619, 19.636], [7.783, 5.353, 20.302], [2.241, 1.405, 20.302], [5.014, 9.276, 20.294], [4.489, 6.089, 20.304], [7.259, 2.156, 20.299], [1.721, 10.021, 20.298], [7.515, 9.662, 20.948], [1.984, 5.72, 20.938], [4.752, 1.776, 20.948], [6.372, 7.366, 21.705], [0.838, 3.424, 21.674], [3.602, 11.284, 21.704], [3.139, 8.001, 21.712], [5.901, 4.088, 21.684], [0.35, 11.937, 21.688], [0.599, 7.683, 22.449], [3.371, 3.75, 22.423], [6.131, 11.621, 22.458], [4.947, 9.34, 23.132], [7.726, 5.426, 23.094], [2.184, 1.47, 23.079], [4.554, 6.024, 23.126], [7.313, 2.087, 23.093], [1.8, 9.921, 23.121]]}}, {"contact_face": "(0001)", "contact_strains_percent": [0.4, -1.2], "area_angstrom2": 98.1, "formula": "Al24As52In28Si70Ta35", "electron_barrier_eV": 0.37, "hole_barrier_eV": 0.99, "interface_energy_J_per_m2": 1.95, "k_mesh": [4, 2, 1], "largest_force_eV_per_angstrom": 0.108, "relaxation_settled": true, "thickest_mixed_layer_angstrom": 0.0, "contact_atoms": 105, "contact_atoms_over_3.6_angstrom_from_the_semiconductors": 75, "structure_from_the_learned_potential": {"lattice_angstrom": [[-8.311, 0.0, 0.0], [-4.156, -11.803, 0.0], [0.165, -3.667, 42.992]], "species": ["Si", "Si", "Ta", "Ta", "Si", "Ta", "Si", "Si", "Ta", "Si", "Ta", "Si", "Si", "Si", "Si", "Si", "Si", "Si", "Si", "Ta", "Si", "Ta", "Ta", "Ta", "Si", "Si", "Si", "Si", "Ta", "Si", "As", "As", "In", "In", "In", "As", "In", "As", "Al", "As", "Al", "Al", "As", "As", "As", "Al", "As", "As", "As", "As", "In", "In", "In", "In", "Al", "Al", "Al", "Al", "As", "As", "As", "As", "As", "As", "As", "As", "In", "In", "In", "In", "Al", "As", "Al", "As", "Al", "As", "Al", "As", "As", "As", "As", "As", "In", "In", "In", "In", "Al", "As", "Al", "As", "Al", "As", "Al", "As", "As", "As", "As", "As", "In", "In", "In", "In", "Al", "As", "Al", "As", "Al", "As", "Al", "As", "As", "As", "As", "As", "In", "In", "In", "In", "Al", "Al", "As", "As", "Al", "Al", "As", "As", "As", "As", "As", "In", "In", "In", "In", "As", "Ta", "Ta", "Si", "Si", "Ta", "Si", "Si", "Si", "Si", "Ta", "Ta", "Si", "Si", "Si", "Si", "Si", "Si", "Si", "Si", "Si", "Si", "Ta", "Si", "Si", "Ta", "Ta", "Si", "Si", "Ta", "Ta", "Si", "Si", "Si", "Si", "Si", "Si", "Si", "Si", "Si", "Si", "Ta", "Ta", "Ta", "Ta", "Ta", "Ta", "Ta", "Ta", "Ta", "Ta", "Si", "Si", "Si", "Si", "Si", "Si", "Si", "Si", "Si", "Si", "Si", "Si", "Si", "Si", "Si", "Ta", "Ta", "Ta", "Ta", "Ta", "Si", "Si", "Si", "Si", "Si"], "cartesian_positions_angstrom": [[-9.938, -6.531, -18.195], [-7.135, -6.419, -18.195], [-4.401, -11.206, -18.19], [-8.56, -8.841, -18.188], [-1.626, -1.816, -18.172], [-4.389, -1.76, -18.179], [-11.321, -8.779, -18.175], [-7.154, -1.699, -18.171], [-8.547, -4.116, -18.172], [-5.795, -8.906, -18.163], [-4.377, -6.468, -18.115], [-9.971, -11.247, -18.123], [-5.808, -4.166, -18.112], [-7.133, -11.143, -18.12], [-2.957, -4.058, -18.108], [-5.848, -1.702, -16.078], [-2.924, -1.693, -16.059], [-7.103, -8.851, -16.054], [-10.051, -8.83, -16.047], [-8.517, -6.518, -16.02], [-5.902, -6.45, -15.966], [-4.417, -8.804, -15.982], [-8.542, -1.733, -15.954], [-4.382, -4.139, -15.971], [-11.306, -11.168, -15.948], [-2.83, -6.482, -15.917], [-5.811, -11.198, -15.93], [-7.146, -4.197, -15.922], [-8.555, -11.202, -15.92], [-1.603, -4.246, -15.91], [-4.336, -6.482, -14.072], [-4.211, -0.886, -13.571], [-2.284, -2.879, -13.57], [-9.399, -9.599, -13.561], [-6.053, -2.956, -13.557], [-8.153, -7.259, -13.473], [-5.936, -8.99, -13.504], [-8.306, -1.473, -13.365], [-4.183, -5.848, -11.521], [-2.092, -4.557, -11.532], [-8.308, -5.908, -11.465], [-8.325, -0.07, -11.372], [-6.243, -4.523, -11.449], [-6.2, -10.491, -11.353], [-10.425, -10.5, -11.34], [-4.16, 0.022, -11.262], [-4.155, -7.211, -9.439], [-8.304, -7.218, -9.363], [-8.306, -1.394, -9.305], [-4.122, -1.409, -9.291], [-2.057, -3.013, -9.372], [-10.39, -8.799, -9.343], [-6.224, -2.967, -9.327], [-6.221, -8.815, -9.331], [-4.153, -5.912, -7.286], [-8.308, -5.906, -7.258], [-8.312, 0.002, -7.255], [-4.154, 0.006, -7.251], [-10.391, -10.445, -7.294], [-6.231, -10.447, -7.28], [-2.075, -4.574, -7.275], [-6.227, -4.573, -7.267], [-8.311, -7.249, -5.194], [-4.156, -7.249, -5.194], [-4.156, -1.348, -5.194], [-8.311, -1.348, -5.194], [-10.389, -8.852, -5.194], [-6.233, -8.852, -5.194], [-6.233, -2.951, -5.194], [-2.078, -2.951, -5.194], [-8.311, -5.901, -3.117], [-10.389, -10.455, -3.117], [-4.156, -5.901, -3.117], [-6.233, -10.455, -3.117], [-4.156, 0.0, -3.117], [-6.233, -4.554, -3.117], [0.0, 0.0, -3.117], [-2.078, -4.554, -3.117], [-8.311, -7.249, -1.039], [-4.156, -7.249, -1.039], [-4.156, -1.348, -1.039], [-8.311, -1.348, -1.039], [-10.389, -8.852, -1.039], [-6.233, -8.852, -1.039], [-6.233, -2.951, -1.039], [-2.078, -2.951, -1.039], [-8.311, -5.901, 1.039], [-10.389, -10.455, 1.039], [-4.156, -5.901, 1.039], [-6.233, -10.455, 1.039], [-4.156, 0.0, 1.039], [-6.233, -4.554, 1.039], [0.0, 0.0, 1.039], [-2.078, -4.554, 1.039], [-8.311, -7.249, 3.117], [-4.156, -7.249, 3.117], [-4.156, -1.348, 3.117], [-8.311, -1.348, 3.117], [-10.389, -8.852, 3.117], [-6.233, -8.852, 3.117], [-6.233, -2.951, 3.117], [-2.078, -2.951, 3.117], [-8.311, -5.901, 5.194], [-10.389, -10.455, 5.194], [-4.156, -5.901, 5.194], [-6.233, -10.455, 5.194], [-4.156, 0.0, 5.194], [-6.233, -4.554, 5.194], [0.0, 0.0, 5.194], [-2.078, -4.554, 5.194], [-4.16, -7.331, 7.218], [-8.306, -7.272, 7.266], [-8.31, -1.312, 7.297], [-4.152, -1.303, 7.326], [-2.087, -2.903, 7.235], [-6.222, -2.899, 7.23], [-10.375, -8.891, 7.292], [-6.251, -8.901, 7.297], [-8.288, -5.782, 9.22], [-4.161, -6.015, 9.274], [-2.143, -4.606, 9.231], [-6.148, -4.568, 9.251], [-4.158, 0.05, 9.398], [-8.321, -0.045, 9.439], [-10.39, -10.464, 9.437], [-6.242, -10.458, 9.458], [-4.128, -7.45, 11.27], [-8.338, -1.506, 11.382], [-8.288, -6.708, 11.445], [-6.085, -3.122, 11.439], [-2.247, -3.246, 11.448], [-10.102, -8.817, 11.484], [-6.486, -8.782, 11.501], [-4.187, -0.55, 12.137], [-4.199, -3.048, 13.794], [-4.223, -7.757, 13.848], [-5.523, -10.201, 13.835], [-2.852, -5.424, 13.852], [-8.386, -5.457, 13.884], [-11.195, -10.166, 13.87], [-5.554, -5.402, 13.872], [-2.636, -0.799, 13.91], [-5.793, -0.566, 13.911], [-8.378, -0.727, 13.938], [-8.417, -10.1, 13.918], [-7.072, -3.135, 13.971], [-1.38, -3.08, 13.982], [-9.742, -7.729, 14.014], [-7.087, -7.799, 14.041], [-4.973, -4.221, 16.034], [-4.99, -8.957, 16.052], [-3.472, -6.595, 16.06], [-3.491, -1.906, 16.048], [-9.13, -11.304, 16.063], [-11.787, -11.321, 16.097], [-6.308, -11.314, 16.103], [-7.62, -4.278, 16.112], [-9.141, -6.57, 16.114], [-6.304, -1.885, 16.108], [-2.153, -4.246, 16.128], [-0.83, -1.872, 16.12], [-7.626, -8.988, 16.124], [-10.478, -8.971, 16.129], [-6.287, -6.592, 16.134], [-5.646, -3.12, 18.271], [-1.494, -0.748, 18.28], [-9.793, -10.203, 18.28], [-5.637, -7.845, 18.278], [-9.804, -5.474, 18.298], [-6.967, -0.646, 18.278], [-6.955, -10.092, 18.293], [-11.127, -7.718, 18.281], [-6.955, -5.366, 18.3], [-2.82, -2.993, 18.277], [-8.387, -3.064, 18.283], [-4.229, -0.701, 18.256], [-4.228, -10.142, 18.277], [-8.384, -7.782, 18.286], [-4.228, -5.418, 18.268], [-4.231, -3.06, 20.454], [-8.384, -0.701, 20.453], [-8.381, -10.142, 20.459], [-4.226, -7.782, 20.462], [-8.382, -5.423, 20.459], [-6.958, -3.108, 20.459], [-2.814, -0.75, 20.461], [-11.114, -10.192, 20.46], [-6.953, -7.828, 20.461], [-2.813, -5.47, 20.471], [-5.648, -0.654, 20.457], [-5.641, -10.088, 20.468], [-9.806, -7.735, 20.462], [-5.639, -5.374, 20.47], [-1.498, -3.015, 20.46], [-0.833, -1.88, 22.637], [-9.143, -11.322, 22.638], [-4.975, -8.96, 22.675], [-9.143, -6.607, 22.638], [-4.985, -4.232, 22.652], [-6.311, -1.882, 22.66], [-6.3, -11.328, 22.647], [-10.462, -8.959, 22.653], [-6.298, -6.61, 22.663], [-2.15, -4.241, 22.658], [-3.466, -1.89, 22.65], [-11.791, -11.31, 22.653], [-7.62, -8.962, 22.645], [-3.467, -6.616, 22.662], [-7.619, -4.244, 22.639]]}, "structure_relaxed_in_r2scan": {"lattice_angstrom": [[-8.311, 0.0, 0.0], [-4.156, -11.803, 0.0], [0.134, -3.667, 43.022]], "species": ["Si", "Si", "Ta", "Ta", "Si", "Ta", "Si", "Si", "Ta", "Si", "Ta", "Si", "Si", "Si", "Si", "Si", "Si", "Si", "Si", "Ta", "Si", "Ta", "Ta", "Ta", "Si", "Si", "Si", "Si", "Ta", "Si", "As", "As", "In", "In", "In", "As", "In", "As", "Al", "As", "Al", "Al", "As", "As", "As", "Al", "As", "As", "As", "As", "In", "In", "In", "In", "Al", "Al", "Al", "Al", "As", "As", "As", "As", "As", "As", "As", "As", "In", "In", "In", "In", "Al", "As", "Al", "As", "Al", "As", "Al", "As", "As", "As", "As", "As", "In", "In", "In", "In", "Al", "As", "Al", "As", "Al", "As", "Al", "As", "As", "As", "As", "As", "In", "In", "In", "In", "Al", "As", "Al", "As", "Al", "As", "Al", "As", "As", "As", "As", "As", "In", "In", "In", "In", "Al", "Al", "As", "As", "Al", "Al", "As", "As", "As", "As", "As", "In", "In", "In", "In", "As", "Ta", "Ta", "Si", "Si", "Ta", "Si", "Si", "Si", "Si", "Ta", "Ta", "Si", "Si", "Si", "Si", "Si", "Si", "Si", "Si", "Si", "Si", "Ta", "Si", "Si", "Ta", "Ta", "Si", "Si", "Ta", "Ta", "Si", "Si", "Si", "Si", "Si", "Si", "Si", "Si", "Si", "Si", "Ta", "Ta", "Ta", "Ta", "Ta", "Ta", "Ta", "Ta", "Ta", "Ta", "Si", "Si", "Si", "Si", "Si", "Si", "Si", "Si", "Si", "Si", "Si", "Si", "Si", "Si", "Si", "Ta", "Ta", "Ta", "Ta", "Ta", "Si", "Si", "Si", "Si", "Si"], "cartesian_positions_angstrom": [[-9.902, -6.522, -18.193], [-7.102, -6.4, -18.201], [-4.366, -11.197, -18.22], [-8.517, -8.81, -18.194], [-1.578, -1.8, -18.163], [-4.35, -1.732, -18.151], [-11.305, -8.782, -18.169], [-7.144, -1.698, -18.164], [-8.513, -4.122, -18.199], [-5.775, -8.885, -18.149], [-4.352, -6.461, -18.107], [-9.954, -11.238, -18.108], [-5.766, -4.137, -18.099], [-7.083, -11.102, -18.133], [-2.927, -4.015, -18.092], [-5.844, -1.668, -16.065], [-2.861, -1.555, -16.036], [-7.082, -8.833, -16.015], [-10.025, -8.811, -16.044], [-8.491, -6.495, -16.044], [-5.87, -6.439, -15.964], [-4.388, -8.805, -15.965], [-8.513, -1.757, -15.879], [-4.341, -4.119, -15.939], [-11.321, -11.114, -15.928], [-2.795, -6.423, -15.921], [-5.707, -11.146, -15.93], [-7.151, -4.23, -15.908], [-8.518, -11.125, -15.962], [-1.538, -4.251, -15.927], [-4.323, -6.461, -14.075], [-4.298, -0.794, -13.678], [-2.498, -3.031, -13.682], [-9.401, -9.587, -13.574], [-6.064, -3.025, -13.62], [-8.176, -7.251, -13.466], [-5.942, -9.026, -13.505], [-8.392, -1.547, -13.349], [-4.192, -5.827, -11.505], [-2.099, -4.538, -11.513], [-8.316, -5.896, -11.464], [-8.368, -0.102, -11.373], [-6.257, -4.516, -11.432], [-6.247, -10.516, -11.369], [-10.488, -10.49, -11.376], [-4.229, 0.026, -11.31], [-4.174, -7.219, -9.432], [-8.322, -7.222, -9.36], [-8.325, -1.393, -9.29], [-4.148, -1.388, -9.311], [-2.083, -2.996, -9.379], [-10.407, -8.807, -9.366], [-6.238, -2.96, -9.331], [-6.242, -8.826, -9.355], [-4.163, -5.909, -7.295], [-8.319, -5.907, -7.268], [-8.317, 0.01, -7.26], [-4.161, 0.012, -7.265], [-10.396, -10.435, -7.293], [-6.238, -10.438, -7.28], [-2.087, -4.564, -7.277], [-6.237, -4.565, -7.263], [-8.311, -7.249, -5.194], [-4.156, -7.249, -5.194], [-4.156, -1.348, -5.194], [-8.311, -1.348, -5.194], [-10.389, -8.852, -5.194], [-6.233, -8.852, -5.194], [-6.233, -2.951, -5.194], [-2.078, -2.951, -5.194], [-8.311, -5.901, -3.117], [-10.389, -10.455, -3.117], [-4.156, -5.901, -3.117], [-6.233, -10.455, -3.117], [-4.156, 0.0, -3.117], [-6.233, -4.554, -3.117], [0.0, 0.0, -3.117], [-2.078, -4.554, -3.117], [-8.311, -7.249, -1.039], [-4.156, -7.249, -1.039], [-4.156, -1.348, -1.039], [-8.311, -1.348, -1.039], [-10.389, -8.852, -1.039], [-6.233, -8.852, -1.039], [-6.233, -2.951, -1.039], [-2.078, -2.951, -1.039], [-8.311, -5.901, 1.039], [-10.389, -10.455, 1.039], [-4.156, -5.901, 1.039], [-6.233, -10.455, 1.039], [-4.156, 0.0, 1.039], [-6.233, -4.554, 1.039], [0.0, 0.0, 1.039], [-2.078, -4.554, 1.039], [-8.311, -7.249, 3.117], [-4.156, -7.249, 3.117], [-4.156, -1.348, 3.117], [-8.311, -1.348, 3.117], [-10.389, -8.852, 3.117], [-6.233, -8.852, 3.117], [-6.233, -2.951, 3.117], [-2.078, -2.951, 3.117], [-8.311, -5.901, 5.194], [-10.389, -10.455, 5.194], [-4.156, -5.901, 5.194], [-6.233, -10.455, 5.194], [-4.156, 0.0, 5.194], [-6.233, -4.554, 5.194], [0.0, 0.0, 5.194], [-2.078, -4.554, 5.194], [-4.168, -7.356, 7.191], [-8.313, -7.291, 7.244], [-8.317, -1.318, 7.292], [-4.178, -1.315, 7.312], [-2.099, -2.899, 7.253], [-6.241, -2.919, 7.252], [-10.379, -8.907, 7.313], [-6.26, -8.916, 7.309], [-8.316, -5.809, 9.211], [-4.196, -6.037, 9.238], [-2.169, -4.639, 9.206], [-6.179, -4.592, 9.254], [-4.179, 0.086, 9.358], [-8.32, -0.096, 9.476], [-10.421, -10.448, 9.469], [-6.234, -10.488, 9.438], [-4.275, -7.458, 11.261], [-8.318, -1.598, 11.393], [-8.348, -6.665, 11.454], [-6.022, -3.16, 11.437], [-2.193, -3.496, 11.52], [-10.167, -8.799, 11.541], [-6.678, -8.918, 11.54], [-4.187, -0.562, 12.143], [-4.185, -3.05, 13.791], [-4.227, -7.756, 13.774], [-5.509, -10.203, 13.845], [-2.82, -5.381, 13.825], [-8.362, -5.429, 13.868], [-11.174, -10.137, 13.886], [-5.587, -5.422, 13.854], [-2.58, -0.752, 13.87], [-5.8, -0.487, 13.88], [-8.352, -0.702, 13.972], [-8.384, -10.086, 13.89], [-7.071, -3.107, 13.935], [-1.338, -3.044, 13.969], [-9.698, -7.709, 13.997], [-7.053, -7.731, 14.02], [-4.963, -4.219, 16.022], [-4.974, -8.921, 16.063], [-3.475, -6.591, 16.039], [-3.479, -1.876, 16.018], [-9.098, -11.27, 16.059], [-11.763, -11.295, 16.101], [-6.298, -11.29, 16.12], [-7.608, -4.244, 16.106], [-9.11, -6.534, 16.117], [-6.274, -1.854, 16.079], [-2.153, -4.228, 16.121], [-0.811, -1.84, 16.135], [-7.613, -8.952, 16.106], [-10.448, -8.933, 16.134], [-6.289, -6.57, 16.175], [-5.627, -3.102, 18.269], [-1.488, -0.738, 18.293], [-9.79, -10.18, 18.292], [-5.626, -7.837, 18.301], [-9.809, -5.456, 18.305], [-6.945, -0.624, 18.276], [-6.944, -10.064, 18.298], [-11.109, -7.686, 18.289], [-6.932, -5.328, 18.316], [-2.797, -2.979, 18.277], [-8.37, -3.042, 18.309], [-4.214, -0.68, 18.263], [-4.215, -10.123, 18.299], [-8.368, -7.756, 18.309], [-4.215, -5.397, 18.284], [-4.217, -3.042, 20.468], [-8.367, -0.679, 20.463], [-8.37, -10.122, 20.474], [-4.212, -7.763, 20.486], [-8.374, -5.398, 20.468], [-6.938, -3.089, 20.475], [-2.801, -0.733, 20.472], [-11.102, -10.17, 20.478], [-6.94, -7.808, 20.481], [-2.803, -5.448, 20.482], [-5.633, -0.636, 20.468], [-5.632, -10.069, 20.484], [-9.798, -7.713, 20.479], [-5.627, -5.352, 20.483], [-1.489, -2.994, 20.475], [-0.828, -1.859, 22.646], [-9.142, -11.304, 22.651], [-4.963, -8.938, 22.698], [-9.134, -6.582, 22.655], [-4.975, -4.212, 22.682], [-6.299, -1.861, 22.682], [-6.289, -11.311, 22.664], [-10.446, -8.933, 22.685], [-6.28, -6.588, 22.684], [-2.135, -4.222, 22.672], [-3.451, -1.874, 22.667], [-11.781, -11.298, 22.673], [-7.594, -8.943, 22.657], [-3.449, -6.59, 22.688], [-7.595, -4.231, 22.652]]}}], "notes_on_the_results": {"notes": ["the search could add or remove atoms at the chemical potentials given, as if from a reservoir, and the interface energy includes what that gained; had the two crystals been their only source, with pure elements left over or the alloy's proportions shifted, the same cells would give 1.82 J/m², or less if those elements reacted in turn"]}, "run_times": ["structure search with the learned potential PET-MAD, 2 runs (196 to 209 atoms): 834 to 1,177 s each on 16 vCPUs (AMD EPYC).", "r²SCAN relaxation in our DFT code, 2 runs (196 to 209 atoms): 370 to 599 s each on 16 vCPUs (AMD EPYC, Intel Xeon).", "r²SCAN single point in our DFT code (196 atoms): 323 s on 60 vCPUs (AMD EPYC).", "r²SCAN single point in our DFT code (209 atoms): 177 s on 60 vCPUs (AMD EPYC)."]}